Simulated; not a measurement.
{"what": "Decomposition of CH3N(CH3)CH2C(CH3)O in the gas", "formula": "C5H11NO", "about": "The first step by which one uncharged molecule falls into two, in the gas, which competes with atomic layer deposition. Routes of several steps, chains of radicals, reactions between molecules and those on surfaces weren't searched, and any of them can be far faster. The molecule is a precursor, a co-reactant or a possible by-product of a cycle that deposits a conductor, and may never have been made. Formulas show which atoms are joined, and no multiple bonds.", "method": {"program": "The DFT code, in Gaussian basis sets, with all electrons and scalar relativity (X2C), but for the values that are marked as in plane waves.", "search": "The learned potential OrbMol-v2 searched each species' shapes, conformers and spins. It also ranked the breaking of every bond outside a ring, and the usual eliminations, in which an atom or group moves through a ring of up to six to another that then leaves. It sought the saddles of up to six with low products. DFT followed the loss of each ligand from a metal, and what the potential found likeliest of the rest. Retro-ene steps, those that break two bonds of a ring, and most within one alkyl group weren't searched.", "structures": "The lowest few forms of each low spin, and the saddles, were relaxed in PBE0-D3(BJ), which also gave the harmonic vibrations. That used x2c-TZVPPall on C and H, and the energies' basis on other atoms.", "energies": "Single points on those structures, each with a search for lower electronic states, in x2c-TZVPPall (quadruple zeta from K on) with added diffuse functions, and with no counterpoise correction. Open shells are unrestricted, and so is a singlet where that lowers it. Each species has the spin that is lowest in ωB97M-V, which is the main method, and a saddle has the molecule's. ωB97M(2) is a double hybrid, which can fail badly for a partly filled d shell.", "CCSD(T)": "On restricted Hartree–Fock orbitals, in x2c-TZVPPall, plus MP2's change on going to x2c-QZVPPall with added diffuse functions. Hf to Hg instead have cc-pwCVTZ-PP and cc-pwCVQZ-PP, with core potentials. The valence is correlated, with any shells just under it. It isn't extrapolated to a complete basis.", "plane_waves": "Four functionals that are used on metals' surfaces are shown for comparison, and enter no rate. They are PAW single points on the same structures and spins, with 10 Å or more between periodic images, and cutoffs centred on 510 or 570 eV. RPBE has no dispersion, and optB88-vdW is close kin to rev-vdW-DF2, so their agreement shows little.", "thermal_terms": "An ideal gas of rigid rotors with unscaled harmonic vibrations, in one conformer. The entropy of modes under about 100 cm⁻¹ is damped by Grimme's formula. All the methods share these terms, and the spin–orbit shift.", "charges_and_bond_orders": "Intrinsic charges come from the DFT code's own form of intrinsic atomic orbitals, and bond orders are Wiberg–Mayer indices in similar orbitals.", "rates": "A channel with a saddle has transition-state theory's rate, with no tunnelling. One without is a rough ceiling, as no path was calculated: the equilibrium constant, times the rate at which its products would rejoin at every collision of hard spheres 5 Å across. That ceiling and kT/h cap every channel. A barrier to rejoining, a change of spin or the need to line up can make the real rate lower by powers of ten. Each is then slowed to 100 Pa of N2 by Lindemann and Hinshelwood's formula, with strong collisions and harmonic states. They're forward rates alone, and an error of 10 kJ/mol changes one 8-fold at 300 °C. The shared entropies' error can be tenfold too, and isn't in the spread."}, "check_against_measurements": "On 36 measured main-group bond enthalpies (nearly all to H, halogens or alkyls, and none of them to Ga or In), ωB97M-V is off by a mean of 10 kJ/mol (3.1%), and passes the marks that were set beforehand. Those had too few cases like this molecule's fastest channel to check it. Against 5 measured rates of silanes' and aluminium alkyls' eliminations at high pressure, the rates were off by a mean factor of 18.1 in ωB97M-V, 19.8 in PBE0-D3(BJ) and 86.0 in r²SCAN-D4. As free-energy barriers, in ωB97M-V, 8 differences between them of over 0.2 eV (0.68 on average) were 29% off, and 100% had the right sign. So ωB97M-V missed our pass mark (tenfold, with differences under 50% off and 85% right in sign). No transition metal's rate was checked, nor the slowing at low pressure.", "searched": {"starts_of_the_molecule": 32, "channels_ranked_by_the_learned_potential": 8, "saddles_sought": 0, "saddles_that_it_found": 0}, "doubts": ["A molecule with a ring or a multiple bond often falls apart fastest by a shift of hydrogen, a retro-ene step or its ring's opening, which the total lacks."], "channels": [{"reaction": "CH3N(CH3)CH2C(CH3)O → CH3C(CH2)O + N(CH3)2", "how": "a covalent bond breaks", "products_less_the_molecule": {"enthalpy_at_298_K_kJ_per_mol": {"ωB97M-V": 300.5, "PBE0-D3(BJ)": 285.1, "r²SCAN-D4": 259.7, "ωB97M(2)": 310.1, "CCSD(T)": 304.2}, "agreement": "They agree on its sign, and span 50 kJ/mol, or 17% of ωB97M-V's.", "the_same_in_plane_waves": {"rev-vdW-DF2": 288.3, "r²SCAN+rVV10": 262.9, "optB88-vdW": 280.2, "RPBE": 234.6}, "PBE0-D3(BJ)_entropy_at_298_K_and_1_bar_J_per_mol_K": 197}, "ceiling_on_the_forward_rate_at_300_°C": {"log10_per_s_in_100_Pa_of_N2": {"ωB97M-V": -7.2, "PBE0-D3(BJ)": -5.8, "r²SCAN-D4": -3.5, "ωB97M(2)": -8.0, "CCSD(T)": -7.5}, "in_ωB97M-V": {"at_high_pressure": {"log10_per_s": -7.2, "Arrhenius_energy_kJ_per_mol": 300, "log10_of_the_prefactor_per_s": 20.1}, "log10_of_the_share_of_10_Pa_of_this_reactant_that_this_step_alone_would_split_at_equilibrium": -6.5}}}, {"reaction": "CH3N(CH3)CH2C(CH3)O → CH3N(CH2)CH3 + CH3CO", "how": "a covalent bond breaks", "products_less_the_molecule": {"enthalpy_at_298_K_kJ_per_mol": {"ωB97M-V": 308.6, "PBE0-D3(BJ)": 298.2, "r²SCAN-D4": 282.2, "ωB97M(2)": 312.1, "CCSD(T)": 310.5}, "agreement": "They agree on its sign, and span 30 kJ/mol, or 10% of ωB97M-V's.", "the_same_in_plane_waves": {"rev-vdW-DF2": 287.1, "r²SCAN+rVV10": 284.2, "optB88-vdW": 283.1, "RPBE": 246.6}, "PBE0-D3(BJ)_entropy_at_298_K_and_1_bar_J_per_mol_K": 193}, "ceiling_on_the_forward_rate_at_300_°C": {"log10_per_s_in_100_Pa_of_N2": {"ωB97M-V": -7.9, "PBE0-D3(BJ)": -7.0, "r²SCAN-D4": -5.5, "ωB97M(2)": -8.3, "CCSD(T)": -8.1}, "in_ωB97M-V": {"at_high_pressure": {"log10_per_s": -7.9, "Arrhenius_energy_kJ_per_mol": 310, "log10_of_the_prefactor_per_s": 20.3}, "log10_of_the_share_of_10_Pa_of_this_reactant_that_this_step_alone_would_split_at_equilibrium": -6.9}}}], "these_channels_together": {"conditions": "10 Pa of the vapour in 100 Pa of N2. In ωB97M-V at 300 °C the fastest is CH3N(CH3)CH2C(CH3)O → CH3C(CH2)O + N(CH3)2, which has only a ceiling. It's for single molecules, with no oligomer counted.", "fastest_of_them_at_300_°C": "the same in every method", "log10_of_the_ceiling_on_the_forward_rate_per_s": {"100 °C": {"ωB97M-V": -21.8, "PBE0-D3(BJ)": -19.7, "r²SCAN-D4": -16.1, "ωB97M(2)": -23.0, "CCSD(T)": -22.3}, "200 °C": {"ωB97M-V": -12.9, "PBE0-D3(BJ)": -11.2, "r²SCAN-D4": -8.4, "ωB97M(2)": -13.8, "CCSD(T)": -13.3}, "300 °C": {"ωB97M-V": -7.1, "PBE0-D3(BJ)": -5.7, "r²SCAN-D4": -3.4, "ωB97M(2)": -7.8, "CCSD(T)": -7.4}, "400 °C": {"ωB97M-V": -3.0, "PBE0-D3(BJ)": -1.9, "r²SCAN-D4": 0.0, "ωB97M(2)": -3.6, "CCSD(T)": -3.3}}, "spread_across_methods_in_powers_of_ten": {"100 °C": 6.9, "200 °C": 5.4, "300 °C": 4.4, "400 °C": 3.7}, "°C_at_which_the_ceiling_on_the_forward_rate_reaches_0.01_per_s": {"ωB97M-V": 430, "PBE0-D3(BJ)": 395, "r²SCAN-D4": 340, "ωB97M(2)": 450, "CCSD(T)": 440}, "°C_at_which_CH3N(CH3)CH2C(CH3)O → CH3C(CH2)O + N(CH3)2_alone_would_split_1%_of_10_Pa_of_its_reactant_at_equilibrium": {"ωB97M-V": 580, "PBE0-D3(BJ)": 535, "r²SCAN-D4": 465, "ωB97M(2)": 605, "CCSD(T)": 590}}, "species": [{"species": "CH3N(CH3)CH2C(CH3)O", "spin_in_ωB97M-V": "singlet", "in_PBE0-D3(BJ)": {"bond_lengths_Å": {"C–H": [1.09, 1.1], "C–C": [1.5, 1.52], "C–O": [1.21], "C–N": [1.44, 1.45]}, "dipole_moment_D": 3.06, "highest_filled_level_eV": -6.61, "orbital_gap_eV": 6.08, "zero_point_energy_kJ_per_mol": 414.5, "entropy_at_298_K_J_per_mol_K": 380, "atoms_Å": "C 0.000 0.000 0.000; H 0.168 -0.754 0.771; H -0.017 0.995 0.439; H -0.969 -0.239 -0.445; C 1.076 -0.076 -1.044; O 1.817 0.845 -1.279; C 1.160 -1.358 -1.855; H 2.129 -1.361 -2.379; H 0.379 -1.277 -2.620; N 0.920 -2.551 -1.080; C 0.623 -3.688 -1.920; H 0.402 -4.557 -1.297; H 1.458 -3.955 -2.590; H -0.254 -3.479 -2.534; C 2.031 -2.830 -0.197; H 1.795 -3.689 0.434; H 2.225 -1.975 0.453; H 2.961 -3.050 -0.748"}}, {"species": "CH3C(CH2)O", "spin_in_ωB97M-V": "doublet", "in_PBE0-D3(BJ)": {"bond_lengths_Å": {"C–H": [1.08, 1.09], "C–C": [1.44, 1.51], "C–O": [1.23]}, "atoms_Å": "C 0.000 0.000 0.000; H 0.417 -0.828 -0.557; H -0.592 -0.197 0.885; C 0.252 1.335 -0.461; C -0.334 2.481 0.324; H 0.038 2.469 1.351; H -1.422 2.393 0.375; H -0.066 3.423 -0.147; O 0.927 1.526 -1.468"}}, {"species": "N(CH3)2", "spin_in_ωB97M-V": "doublet", "in_PBE0-D3(BJ)": {"bond_lengths_Å": {"C–H": [1.09, 1.1], "C–N": [1.43]}, "atoms_Å": "C 0.000 0.000 0.000; H 0.303 0.885 -0.580; H 0.842 -0.690 0.051; H -0.813 -0.475 -0.570; N -0.434 0.366 1.310; C -1.540 1.269 1.267; H -2.394 0.826 0.733; H -1.858 1.538 2.274; H -1.280 2.189 0.720"}}, {"species": "CH3N(CH2)CH3", "spin_in_ωB97M-V": "doublet", "in_PBE0-D3(BJ)": {"bond_lengths_Å": {"C–H": [1.08, 1.09, 1.1], "C–N": [1.37, 1.44]}, "atoms_Å": "C 0.000 0.000 0.000; H 0.278 0.872 -0.575; H 0.413 -0.136 0.989; N -0.320 -1.135 -0.704; C -0.964 -0.959 -1.979; H -2.025 -0.686 -1.873; H -0.462 -0.167 -2.537; H -0.900 -1.882 -2.557; C -0.788 -2.267 0.051; H -0.162 -2.404 0.933; H -0.727 -3.170 -0.558; H -1.830 -2.141 0.384"}}, {"species": "CH3CO", "spin_in_ωB97M-V": "doublet", "in_PBE0-D3(BJ)": {"bond_lengths_Å": {"C–H": [1.09], "C–C": [1.5], "C–O": [1.18]}, "atoms_Å": "C 0.000 0.000 0.000; H 0.512 0.941 0.216; H 0.000 -0.647 0.879; H 0.512 -0.542 -0.796; C -1.417 0.232 -0.418; O -2.005 1.244 -0.534"}}], "relaxed_again_in_plane_waves": {"method": "From the same search, relaxed in rev-vdW-DF2 with the spin held, and with vibrations by finite differences. Its entropy is harmonic, at 1 bar, with softer modes raised to 50 cm⁻¹.", "species": [{"species": "CH3N(CH3)CH2C(CH3)O", "in_rev-vdW-DF2": {"spin": "singlet", "entropy_at_298_K_J_per_mol_K": 386, "wavenumbers_cm⁻¹_(imaginary_as_negative)": "52 77 108 170 252 259 339 375 380 444 511 541 768 833 865 973 1025 1033 1035 1082 1131 1155 1200 1254 1258 1316 1334 1394 1401 1403 1415 1429 1430 1443 1447 1460 1718 2821 2828 2844 2935 2953 2971 2973 3010 3017 3019 3065"}}]}, "run_times": ["search over shapes, conformers and spins, with the learned potential OrbMol-v2, 5 runs (6 to 18 atoms): 11 to 52 s each on 4 vCPUs (AMD EPYC, Intel Xeon).", "rev-vdW-DF2 relaxations and vibrations in plane waves, in the DFT code (18 atoms): 1,493 s on 8 vCPUs (AMD EPYC).", "single points in four functionals in plane waves, in the DFT code, 6 runs (6 to 18 atoms): 69 to 126 s each on 8 vCPUs (AMD EPYC).", "PBE0-D3(BJ) relaxations and vibrations, in the DFT code (18 atoms): 90 s on 8 vCPUs (AMD EPYC).", "single points in four functionals, with PBE0's charges and bond orders, in the DFT code (18 atoms): 47 s on 8 vCPUs (AMD EPYC).", "survey of the ways to fall apart, with the learned potential OrbMol-v2 (18 atoms): 34 s on 4 vCPUs (AMD EPYC).", "CCSD(T) in a triple-zeta basis, and MP2 in a quadruple-zeta one, in the DFT code (18 atoms): 115 s on 16 vCPUs (AMD EPYC).", "PBE0-D3(BJ) relaxations and vibrations, in the DFT code, 4 runs (6 to 12 atoms): 17 to 65 s each on 4 vCPUs (AMD EPYC).", "single points in four functionals, with PBE0's charges and bond orders, in the DFT code, 4 runs (6 to 12 atoms): 18 to 62 s each on 4 vCPUs (AMD EPYC).", "CCSD(T) in a triple-zeta basis, and MP2 in a quadruple-zeta one, in the DFT code, 3 runs (9 to 12 atoms): 25 to 90 s each on 8 vCPUs (AMD EPYC).", "CCSD(T) in a triple-zeta basis, and MP2 in a quadruple-zeta one, in the DFT code (6 atoms): 22 s on 4 vCPUs (AMD EPYC)."]}